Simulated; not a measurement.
{"formula": "Sn2BrCl3", "space_group": "C2/m", "property": "spin–orbit splittings at the band edges", "method": {"name": "r²SCAN with spin–orbit coupling", "program": "dft", "known_error": "In our tests on 11 semiconductors with no atom heavier than tellurium, r²SCAN's split-off energies were typically 5% under the measured ones (in Carrier and Wei, arXiv:cond-mat/0403409), while its gaps are usually too narrow, and its spin splittings have had only one test against measurement (Sakano et al., arXiv:1205.3005)."}, "notes": ["The bands, and so the gap, were made self-consistent with spin–orbit coupling, with no atom moved.", "The crystal has an inversion, which with time reversal keeps every level twofold, so no band's spins are split.", "Coordinates of k are in the reciprocal axes of the conventional cell.", "The remaining notes are on the crystal's structure and ground state.", "The gap of a halide in r²SCAN+rVV10 is typically 25 to 35% too narrow, by our tests."], "caution": "The crystal's structure or ground state is in some doubt; see the notes after the results.", "values": {"r²SCAN_gap_without_the_coupling_eV": 2.77, "r²SCAN_gap_with_the_coupling_eV": 2.72, "valence_top_at": "near k = (0.25, 0, −0.17)", "conduction_bottom_at": "zone-boundary point k = (1, 0, 0)", "valence_spin_splitting_meV": 0, "valence_spin_splitting_coefficient_α_eV_Å": 0, "conduction_spin_splitting_meV": 0, "conduction_spin_splitting_coefficient_α_eV_Å": 0}, "structure": {"cell": {"a": 16.905, "b": 4.154, "c": 11.73, "beta": 114.01}, "sites": [["Sn", "4i", 0.1288, 0, 0.406], ["Sn", "4i", 0.3722, 0, 0.092], ["Br", "4i", 0.094, 0, 0.7254], ["Cl", "4i", 0.219, 0, 0.0917], ["Cl", "4i", 0.2813, 0, 0.4067], ["Cl", "4i", 0.4042, 0, 0.7605]], "relaxed_in": "r²SCAN+rVV10", "starting_structure": "a calculated one from the Alexandria database"}, "ground_state": {"method": "r²SCAN+rVV10", "program": "dft", "energy_above_hull_meV_per_atom": 56, "magnetic_order": "none"}, "notes_on_the_results": {"notes": ["Without the coupling, neither edge is a threefold level that lies clear of the other bands, so no split-off energy is given.", "The remaining notes are on the crystal's structure and ground state.", "The crystal's relaxation moved far from the starting structure."]}, "run_times": {"this_property": ["r²SCAN single point, 2 runs (12 atoms): 10 s (36 k-points) and 18 s (108 k-points) on 4 vCPUs (Intel Xeon).", "r²SCAN single point with band energies (12 atoms, 36 k-points, bands at 64 k-points): 21 s on 16 vCPUs (Intel Xeon).", "r²SCAN single point with band energies, 2 runs (12 atoms, 36 k-points): 13 s (bands at 19 k-points) and 16 s (bands at 25 k-points) on 4 vCPUs (Intel Xeon).", "r²SCAN+SOC single point with band energies (12 atoms, 36 k-points, with a search for the band edges over many further k-points): 16 s on 16 vCPUs (Intel Xeon).", "Together these used 14 vCPU-minutes."]}}